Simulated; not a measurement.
{"formula": "Ba4Cu3SnO9", "space_group": "Pm-3n", "property": "orbital make-up of the electronic states", "method": {"name": "r²SCAN+U (U = 3 eV on Cu), with Löwdin's projections of the states", "program": "our DFT code", "known_error": "In our tests on eleven compounds of Cr to Ni, VASP's U, which acts on other orbitals than our DFT code's, gave the d states 1 to 9 points more of the valence edge, in one made the lowest empty state another band's, and moved the d states' centre up by up to 0.4 eV and the anion's p down by up to 0.6 in the five where those were compared, while another choice of orbitals often changes a share by 10 to 60% of itself."}, "notes": ["Our DFT code projects the states on free atoms' orbitals, made orthogonal by Löwdin's method, and our own script averages over energy, so counts and shares are approximate.", "A shell's centre is the mean energy of the middle 80% of its filled states, over all its element's atoms, and its marks are the means around their 10% and 90% points. Its count includes its share of the bonds, so a formally empty shell has one too.", "What a shell has below the lowest energy that is counted, as in the 2s bands of N, O and F, is left out, so its count can be short.", "Energies are from the valence-band top, and states are counted down to −12 eV, or −17 for Ba 5p and Sn 5s. A shell may have gaps between its marks, so its centre is a mean and needn't be a level. Weight in a distant band can pull a mark far out, and the centre too.", "The U lowers the filled states of the shell that it acts on and raises the empty ones, so these figures depend on its size.", "The shares of the highest filled and the lowest empty state are means over any states that are degenerate with them. Those within 0.3 eV can differ, since a flatter band nearby can outweigh that state.", "The rest of the states lies in shells that aren't named, such as most elements' outer s, or in no orbital, as between the atoms. Most metals' empty p shells aren't projected on, so their neighbours' counts and shares take in part of that weight.", "The empty d shell of Ba is projected on for the shares, and not for the counts.", "The d shell of Ba is wide enough to take in part of the neighbours' states, so its weight in the filled states can be too high.", "These states are calculated without spin–orbit coupling, which would split Ba 5p and Sn 5p.", "The remaining notes are on the crystal's structure and ground state.", "In our tests on ten oxides and oxychlorides of divalent Cu, the gap in r²SCAN with a U missed measured ones by 0.4 eV on average, and was from 1.0 too narrow to 0.4 too wide.", "r²SCAN+U can choose the wrong magnetic order, or give one to a crystal that really has none."], "caution": "The crystal's structure or ground state is in some doubt; see the notes after the results.", "structure": {"cell": {"a": 7.987}, "sites": [["Ba", "8e", 0.25, 0.25, 0.25], ["Cu", "6b", 0, 0.5, 0.5], ["Sn", "2a", 0, 0, 0], ["O", "6c", 0.25, 0, 0.5], ["O", "12f", 0.2591, 0, 0]], "relaxed_in": "r²SCAN+U (U = 3 eV on Cu)", "starting_structure": "a calculated one from the Materials Project"}, "values": {"filled_shells": {"Ba 5p": {"electrons_per_atom": 5.9, "centre_eV": -10.92, "lower_mark_eV": -11.3, "upper_mark_eV": -9.8}, "Cu 3d": {"electrons_per_atom": 9.3, "centre_eV": -3.93, "lower_mark_eV": -5.2, "upper_mark_eV": -1.8}, "Sn 5s": {"electrons_per_atom": 0.6, "centre_eV": -7.21, "lower_mark_eV": -7.6, "upper_mark_eV": -4.1}, "Sn 5p": {"electrons_per_atom": 0.9, "centre_eV": -4.46, "lower_mark_eV": -7.3, "upper_mark_eV": -1.7}, "O 2p": {"electrons_per_atom": 5.3, "centre_eV": -2.13, "lower_mark_eV": -5.3, "upper_mark_eV": -0.7}}, "shares_within_0.3_eV_of_the_valence_band_top_percent": {"O 2p": 75, "Cu 3d": 18, "Ba 5d": 1, "the rest": 5}, "shares_within_0.3_eV_of_the_conduction_band_bottom_percent": {"Cu 3d": 57, "O 2p": 20, "Sn 5s": 7, "Ba 5d": 1, "the rest": 15}, "shares_of_the_highest_filled_state_percent": {"O 2p": 75, "Cu 3d": 19, "Ba 5d": 1, "the rest": 5}, "shares_of_the_lowest_empty_state_percent": {"Cu 3d": 60, "O 2p": 14, "Sn 5s": 9, "the rest": 17}}, "ground_state": {"method": "r²SCAN+U", "program": "our DFT code", "energy_above_hull_meV_per_atom": 35, "magnetic_order": "antiferromagnetic"}, "notes_on_the_results": {"notes": ["The highest energy at which Ba 5p holds most of the states is −10.51 eV, and the next band begins 2.70 eV above that.", "The remaining notes are on the crystal's structure and ground state.", "The electrons with a U may settle in several states, and this is the lowest that a search found in this cell."]}, "run_times": {"this_property": ["Our DFT code, r²SCAN+U single point with density of states, 2 runs (34 atoms, 4×4×4 k-mesh, 7×7×7 k-mesh for the density of states, spin-polarised): 3.2 to 3.8 min each on 16 vCPUs (AMD EPYC).", "Of these, the runs added for the analysis of the shells (methods run: r²SCAN+U) used 61 vCPU-minutes.", "Of these, the runs added for the analysis of the band edges (methods run: r²SCAN+U) used 51 vCPU-minutes.", "A calculation may also rest on runs that weren't added for it."]}}